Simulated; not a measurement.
{"formula": "HgGa4Sb4Te", "space_group": "R3m", "property": "point defect", "of": {"defect": "Mg on Ga's site", "site": ["Ga", "3a", 0, 0, 0.196]}, "method": {"name": "r²SCAN+rVV10 supercell at one k-point, searched from several starting structures in PBEsol, corrected for its size, and set against HSE06's band edges", "program": "VASP 6.6.1, with our DFT code for the band edges and the permittivity, and pydefect 0.10.1 for the correction", "known_error": "Twenty-four acceptors' levels were 0.26 eV from measured ones on average, and mostly too deep; formation energies were 0.5 eV off for Schottky and Frenkel pairs, nearly all in halides, and a like calculation of neutral oxygen vacancies was 0.8 eV off."}, "notes": ["Only the nearest neighbours are listed, so longer bonds may be left out.", "The remaining notes are on the crystal's structure and ground state.", "Without spin–orbit coupling, a narrow gap in r²SCAN+rVV10 of a compound of Sb, Te, Hg or Tl can be too wide as well as too narrow.", "With spin–orbit coupling a gap in r²SCAN+rVV10 is usually too narrow, so it needn't be nearer the real one than the gap without."], "caution": "Some of these results are doubtful; see the notes after them.", "structure": {"cell": {"a": 4.352, "c": 54.059}, "sites": [["Hg", "3a", 0, 0, 0], ["Ga", "3a", 0, 0, 0.196], ["Ga", "3a", 0, 0, 0.3993], ["Ga", "3a", 0, 0, 0.594], ["Ga", "3a", 0, 0, 0.7976], ["Sb", "3a", 0, 0, 0.0502], ["Sb", "3a", 0, 0, 0.245], ["Sb", "3a", 0, 0, 0.4483], ["Sb", "3a", 0, 0, 0.8466], ["Te", "3a", 0, 0, 0.6425]], "relaxed_in": "r²SCAN+rVV10", "starting_structure": "a calculated one, made by putting other elements into a structure from the Materials Project or the Crystallography Open Database and relaxing it with the learned potential PET-OMat"}, "values": {"host_band_gap_eV": 0.57, "stable_charges": [0, -1], "transition_levels": [{"charges": "0/-1", "above_valence_band_eV": 0.02, "below_conduction_band_eV": 0.55, "kind": "shallow acceptor"}], "formation_energy_with_fermi_level_at_valence_band_top_eV": {"0": 1.44, "-1": 1.46}, "formation_energy_with_fermi_level_in_mid_gap_eV": 1.17, "growth_for_these_energies": {"favours_the_defect": "most", "chemical_potentials_from_elements_at_0_K_eV": {"Mg": -1.64, "Ga": -0.41}, "in_equilibrium_with": ["the phases into which the crystal would decompose, in its place", "solid GaTe from the Materials Project", "solid MgTe from the Materials Project"]}}, "ground_state": {"method": "r²SCAN+rVV10", "program": "our DFT code", "energy_above_hull_meV_per_atom": 15, "magnetic_order": "none"}, "notes_on_the_results": {"notes": ["Charges from +1 to −1 were calculated, in a supercell of 70 atoms whose images lie 11.5 Å apart. There, at one mean-value k-point, away from Γ, VASP relaxed ten defect structures with PBEsol, and then, with r²SCAN+rVV10, the best at each charge that the defect held. A relaxation stops, often at its first step in the second functional, once it is predicted to gain under 4 meV more in the first or 8 meV in the second, and that gain is counted. One that runs out of steps may have up to 50 meV left. The size correction (after Kumagai and Oba) uses a static permittivity of 15.3 to 15.4 by axis, from our DFT code's perturbation theory with r²SCAN. That functional gives this crystal a direct gap of only 0.22 eV, so the permittivity is a rough one, from a coarse k-mesh that avoids the points of high symmetry. Of three sites it is on the one that is lowest at a charge of −1, by 0.06 and 0.13 eV in PBEsol. Its other charges were started only there, and on another site its levels may differ. Of the four sites that Ga has, only three were calculated.", "Aligned by the mean electrostatic potential, HSE06's valence-band top lies 0.16 eV below r²SCAN+rVV10's, and its conduction-band bottom 0.22 eV above r²SCAN+rVV10's, whose gap is 0.20 eV with the supercell's settings. Spin–orbit coupling is left out, and may narrow that gap by up to a few tenths of an eV. Unless it is said below, a deep level stays put while those edges move, so its depth changes by that edge's shift.", "The level (0/−1) is shallow: no deeper state of its hole was found by a search that began in PBEsol, and a hydrogen-like model with a calculated band mass of 0.36 free-electron masses binds it by roughly 0.021 eV.", "At a charge of −1, it has 4 Sb at 2.74 Å, where Ga had 4 Sb at 2.66 Å.", "These energies put the crystal 15 meV per atom above its competing phases of other formulas, which is within the functional's error, so it is taken as level with them, which narrows the chemical potentials' range or fixes them."]}, "run_times": {"this_property": ["Our DFT code, r²SCAN single point, 2 runs (10 atoms): 8 s (49 k-points) and 14 s (169 k-points) on 4 vCPUs (AMD EPYC).", "Our DFT code, r²SCAN single point with band energies, 3 runs (10 atoms, 100 k-points): from 12 s (bands at 3 k-points) to 18 s (bands at 55 k-points) on 4 vCPUs (AMD EPYC), summing to 47 s.", "Our DFT code, HSE06 single point with band energies, 2 runs (10 atoms, 64 k-points, bands at 3 k-points): 2.3 to 2.4 min each on 16 vCPUs (AMD EPYC).", "Our DFT code, r²SCAN single point with band energies (10 atoms, 100 k-points, bands at 4 k-points): 12 s on 4 vCPUs (Intel Xeon 6975P-C).", "Our DFT code, r²SCAN DFPT permittivity and Born charges with their ground state (10 atoms, 25 k-points): 5.8 min on 4 vCPUs (AMD EPYC 9R45).", "Our DFT code, r²SCAN DFPT Γ-point phonons with their ground state (10 atoms, 25 k-points): 52 min on 4 vCPUs (Intel Xeon 6975P-C).", "pydefect, finite-size charge corrections, 9 runs: 2 s each on 4 vCPUs (Intel Xeon), summing to 18 s.", "Its runs, timed or not, include those on the perfect crystal, and any on an element, but not those behind its hull of competing phases."]}}